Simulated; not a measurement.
{"formula": "Al2O3", "space_group": "R-3c", "property": "the electronic and static permittivities, Born charges and optical vibrations at Γ", "method": {"name": "the dielectric response, starting from the crystal as relaxed in r²SCAN0", "program": "our DFT code", "run_in": "r²SCAN0", "as_run": ["Our DFT code calculated the response to a field and the vibrations at Γ by perturbation theory in r²SCAN0, for the relaxed crystal."], "by_quantity": ["birefringence: r²SCAN0, of the electrons alone, at long wavelengths; in size", "refractive index: r²SCAN0, of the electrons alone, at long wavelengths"], "in_general": "Perturbation theory gives the electronic permittivity and, except in most magnets, the Born charges. Where it can't take the ground state's functional, another stands in. Harmonic vibrations give the ions' part. Against measurements, r²SCAN's electronic permittivity was typically 5% off (HSE06's 2%), at worst 31% high or 66% low, and the top frequency 3%. Across 120 crystals, r²SCAN's static permittivity was typically 4% off below 20, and 21% above. Our DFT code gives the electrons' response and force constants. A repeat uses VASP. Our own scripts take slopes where runs give only forces or Berry phases, impose symmetry and sum rules, find the modes, and apply Gonze and Lee's formulas."}, "notes": ["Our DFT code calculated the response to a field and the vibrations at Γ by perturbation theory in r²SCAN0, for the relaxed crystal."], "structure": {"cell": {"a": 4.726, "c": 12.909}, "sites": [["Al", "12c", 0, 0, 0.1482], ["O", "18e", 0.3064, 0, 0.25]], "relaxed_in": "r²SCAN0", "starting_structure": "a measured one from the Crystallography Open Database"}, "values": {"electronic_permittivity": 2.92, "static_permittivity": 9.5, "refractive_index": 1.709, "birefringence": 0.006, "lowest_optical_vibration_at_Γ_in_cm⁻¹": 317, "highest_vibration_at_Γ_without_the_longitudinal_shift_in_cm⁻¹": 785, "highest_vibration_at_Γ_with_the_longitudinal_shift_in_cm⁻¹": 937}, "notes_on_the_results": {"notes": ["Electronic permittivity ε∞, with the ions held: 2.93 in the plane of a and b and 2.91 along c, with a mean of 2.92. Well below the gap and above the vibrations, the mean gives a refractive index of 1.709, and the birefringence is 0.006, with the lower index for a field along c.", "Born charges in e, as means over directions: Al +2.97, O −1.98 (principal values −2.23, −2.09 and −1.63).", "Static permittivity, with the ions free and the cell held: 8.89 in the plane of a and b and 10.8 along c, with a mean of 9.52. Of the 6.60 that the ions add to the mean, 2.08 comes from the vibration at 413 cm⁻¹ (kinetic energy 64% O and 36% Al), 1.96 from that at 588 cm⁻¹ (73% O and 27% Al) and 1.76 from that at 454 cm⁻¹ (60% O and 40% Al). The lowest vibration that adds 0.1 or more is at 396 cm⁻¹ (74% Al and 26% O), and adds 0.15. The polar vibrations' mean frequency, weighted by what each adds and taken over inverse squares, is 476 cm⁻¹.", "Optical vibrations at Γ, without the longitudinal shift, run from 317 to 785 cm⁻¹, and number 27. The lowest one's kinetic energy is 98% Al, and the highest one's 99% O. With the field that a long polar wave brings, the highest frequency in any direction is 937 cm⁻¹, and that vibration's kinetic energy is 54% O and 46% Al."]}, "run_times": {"this_calculation": ["Our DFT code, r²SCAN0 DFPT Γ-point phonons with their ground state (10 atoms, 5×5×5 k-mesh): 2.5 min on 16 vCPUs (Intel Xeon).", "Our DFT code, r²SCAN0 single point (10 atoms, 3×3×3 k-mesh): 3 s on 16 vCPUs (Intel Xeon).", "Our DFT code, r²SCAN0 DFPT permittivity and Born charges with their ground state (10 atoms, 3×3×3 k-mesh): 77 s on 16 vCPUs (Intel Xeon).", "Together these used 62 vCPU-minutes."]}}